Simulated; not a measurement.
{"formula": "BaAsS2", "space_group": "P2_1/c", "property": "Seebeck coefficient against doping and temperature", "of": {"carriers": "electrons"}, "method": {"name": "Boltzmann equation at a constant relaxation time, on r²SCAN's bands with spin–orbit coupling and without rVV10", "program": "The DFT code and BoltzTraP2 26.3.1", "known_error": "In our only tests with gaps over 1 eV in r²SCAN, on three oxides and TiCoSb, whose gaps reach 2.2 eV, it fell short of all 14 measured coefficients, typically by a third. Our checks add no k-points between the lines that a note describes, so a value can occasionally be off by several times what they show, above all where many bands cross near an edge, as in a supercell."}, "notes": ["Each mass is that of one parabolic band with as many electrons and the same conductivity or Seebeck coefficient.", "The values without an axis are for grains of all orientations side by side. In so low a symmetry the axes are the conductivity's principal ones, which are found anew at each doping and temperature.", "While one sign of carrier conducts, the coefficient depends on how the relaxation time changes with energy, and not on its length. The second set of values has scattering in proportion to the density of states, which in doped crystals missed measurements by more, nearly always falling short, and sometimes had the wrong sign.", "The highest power factor is sought among the dopings of 10¹⁷ to 10²¹ per cm³ that give the coefficient the carriers' own sign, and leave the Fermi level within 0.5 eV of the gap.", "Doping only moves the Fermi level in the static crystal's bands, which is crude at 10²¹ per cm³. Phonon drag and polarons are left out, and whether the crystal can be so doped or so heated isn't calculated.", "The remaining notes are on the crystal's structure and ground state.", "The gap in r²SCAN+rVV10 is typically 20 to 30% too narrow, by our tests."], "structure": {"cell": {"a": 5.675, "b": 8.088, "c": 9.677, "beta": 95.41}, "sites": [["Ba", "4e", 0.1176, 0.0357, 0.2684], ["As", "4e", 0.4768, 0.1534, 0.9713], ["S", "4e", 0.135, 0.724, 0.5059], ["S", "4e", 0.3893, 0.1255, 0.742]], "relaxed_in": "r²SCAN+rVV10", "starting_structure": "a calculated one from the Alexandria database"}, "values": {"net_doping_per_cm3": [1e+18, 1e+19, 1e+20, 1e+21], "seebeck_coefficient_microvolt_per_K": {"300 K": [-540, -344, -158, -32], "600 K": [-619, -421, -226, -65], "900 K": [-664, -467, -271, -98]}, "seebeck_coefficient_with_scattering_by_density_of_states_microvolt_per_K": {"300 K": [-494, -299, -127, 1], "600 K": [-578, -380, -188, -16], "900 K": [-619, -421, -224, -40]}, "seebeck_coefficient_by_axis_microvolt_per_K": {"best conducting": {"300 K": [-545, -348, -160, -37], "600 K": [-623, -425, -230, -76], "900 K": [-672, -474, -279, -112]}, "second": {"300 K": [-540, -343, -155, -17], "600 K": [-611, -412, -216, -35], "900 K": [-646, -448, -251, -58]}, "third": {"300 K": [-523, -328, -154, -46], "600 K": [-627, -429, -239, -89], "900 K": [-685, -488, -293, -123]}}, "conductivity_over_relaxation_time_1e18_per_ohm_m_s": {"300 K": [0.035, 0.35, 3.5, 26], "600 K": [0.033, 0.33, 3.2, 24], "900 K": [0.029, 0.29, 2.8, 22]}, "conductivity_over_relaxation_time_by_axis_1e18_per_ohm_m_s": {"best conducting": {"300 K": [0.05, 0.5, 5.1, 40], "600 K": [0.048, 0.48, 4.7, 38], "900 K": [0.044, 0.43, 4.3, 35]}, "second": {"300 K": [0.042, 0.42, 4.1, 26], "600 K": [0.037, 0.37, 3.6, 23], "900 K": [0.031, 0.31, 3.0, 19]}, "third": {"300 K": [0.014, 0.14, 1.2, 12], "600 K": [0.012, 0.12, 1.2, 11], "900 K": [0.012, 0.12, 1.2, 11]}}, "undoped_seebeck_coefficient_microvolt_per_K": {"900 K": -282}, "undoped_seebeck_coefficient_with_scattering_by_density_of_states_microvolt_per_K": {"900 K": -633}, "undoped_seebeck_coefficient_by_axis_microvolt_per_K": {"best conducting": {"900 K": -49}, "second": {"900 K": -634}, "third": {"900 K": -640}}, "undoped_conductivity_over_relaxation_time_1e18_per_ohm_m_s": {"900 K": 0.00099}, "undoped_conductivity_over_relaxation_time_by_axis_1e18_per_ohm_m_s": {"best conducting": {"900 K": 0.0018}, "second": {"900 K": 0.00086}, "third": {"900 K": 0.00032}}, "undoped_carriers_of_each_sign_per_cm3": {"900 K": 2.3e+16}, "fermi_level_above_the_conduction_band_bottom_eV": {"300 K": [-0.1, -0.04, 0.04, 0.24], "600 K": [-0.25, -0.13, 0.0, 0.23], "900 K": [-0.43, -0.25, -0.06, 0.2]}, "conductivity_mass_in_electron_masses": {"300 K": [0.8, 0.8, 0.81, 1.1], "600 K": [0.86, 0.87, 0.88, 1.2], "900 K": [0.98, 0.98, 1.0, 1.3]}, "seebeck_mass_in_electron_masses": {"300 K": [1.4, 1.4, 1.4, 1.1], "600 K": [1.3, 1.3, 1.3, 1.1], "900 K": [1.3, 1.3, 1.2, 1.2]}, "highest_power_factor_over_relaxation_time_1e10_W_per_m_K2_s": {"300 K": 8.6, "600 K": 18, "900 K": 26}, "doping_at_that_power_factor_per_cm3": {"300 K": 1e+20, "600 K": 2e+20, "900 K": 4e+20}, "seebeck_coefficient_at_that_power_factor_microvolt_per_K": {"300 K": -152, "600 K": -165, "900 K": -168}, "gap_of_these_bands_eV": 1.54}, "ground_state": {"method": "r²SCAN+rVV10", "program": "dft", "energy_above_hull_meV_per_atom": 27, "magnetic_order": "none"}, "notes_on_the_results": {"notes": ["The bands have a gap of 1.54 eV, against a gap of 1.55 eV without spin–orbit coupling.", "Within 0.3 eV of their bottom, the conduction bands have minima at a point near k = (0.5, 0.37, 0) (2 valleys). Here k is in the reciprocal axes of the conventional cell. Valleys with a barrier of under 15 meV between them count as one. Where two bands cross, the interpolation can make the crossing look like a valley.", "The sums count the calculated bands' states within 1.2 eV of the band edges, with BoltzTraP2's limit on the Fermi function's argument (fd._FD_XMAX) set to 60. For the second set, our script finds the mean squared velocity at each energy in bins of 0.005 meV, on up to eight randomly shifted k-meshes.", "BoltzTraP2 interpolated the bands from 555 k-points that symmetry leaves distinct, and misses further points near the edges by about 1 meV. The crystal's lattice planes lie up to 9.6 Å apart, so each k-point near a band edge was put on a line of 12 across the zone, at right angles to those planes. As a check, the sums were repeated with lines of half as many, and with a Fourier series that is smoother from one line to the next, each time with other random shifts. That changes the given tables of Seebeck coefficients and conductivities by 2% or less, with a coefficient's size taken as at least 86 μV/K and at most 500.", "The undoped values hang on the gap, and the coefficient above all on the assumption that electrons and holes have the same relaxation time. At 900 K they hold only for a perfect crystal, since a real one's defects can outnumber so few carriers. At 300 and 600 K so few carriers cross the gap that they aren't given."]}, "run_times": {"this_property": ["r²SCAN single point (16 atoms, 24 k-points): 11 s on 4 vCPUs (AMD EPYC).", "r²SCAN single point (16 atoms, 90 k-points): 11 s on 16 vCPUs (AMD EPYC).", "r²SCAN single point with band energies, 2 runs (16 atoms, 24 k-points): 10 s (bands at 34 k-points) and 14 s (bands at 71 k-points) on 16 vCPUs (AMD EPYC).", "r²SCAN single point with band energies (16 atoms, 24 k-points, bands at 9 k-points): 16 s on 4 vCPUs (AMD EPYC).", "r²SCAN+SOC single point with band energies, 3 runs (16 atoms, 24 k-points): from 43 s (bands at 119 k-points) to 3.8 min (bands at 212 k-points) on 16 vCPUs, summing to 5.5 min.", "r²SCAN+SOC single point with band energies (16 atoms, 24 k-points, bands at 230 k-points): 3.6 min on 16 vCPUs (Intel Xeon).", "BoltzTraP2, band interpolation and Boltzmann transport, 3 runs (16 atoms, 10 bands): from 9 s (435 irreducible k-points) to 12 s (555 irreducible k-points) on 4 vCPUs (AMD EPYC), summing to 32 s.", "BoltzTraP2, band interpolation and search for valleys (16 atoms, 10 bands, 331 irreducible k-points): 2 s on 4 vCPUs (AMD EPYC).", "Together these used 2.7 vCPU-hours."]}}